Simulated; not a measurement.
{"formula": "LaRh2GeSb", "space_group": "P4/nmm", "property": "relaxed structure and formation energy", "method": {"name": "r²SCAN", "program": "dft", "known_error": "On compounds other than oxides and halides in our tests, it missed measured formation enthalpies by 0.06 eV per atom and volumes by 1.6% on average. Its competing phases and elements may have used any of our builds. Put on one zero, their energies agreed within 0.13 meV per atom in nine of ten, but about one magnetic run in fifty ended in another state."}, "notes": ["A learned potential took the relaxation's first steps, and DFT finished it. No distortion of lower symmetry was looked for, except any that an order of spins or orbitals brings, so the crystal may be unstable against one.", "The values with spin–orbit coupling rest on a further run, with no atom moved. All the others leave it out.", "The hull is built from a list of measured and predicted phases of these elements, in the same method. Most of those were relaxed by a learned potential and then loosely by DFT, which in a few left the potential's cell as it was.", "In our tests the cohesive energies of 22 transition metals missed by 0.4 eV per atom on average, and a compound carries its elements' errors in proportion.", "The states at the Fermi level are averaged over about 0.1 eV.", "A label such as Rh1 counts that element's sites, in the structure's order.", "Our list of phases has no other structure of this formula, so none was compared."], "values": {"formation_energy_eV_per_atom": -0.956, "energy_above_hull_meV_per_atom": 19, "cohesive_energy_eV_per_atom": 5.2, "band_gap_eV": 0.0, "states_at_fermi_level_per_eV_per_atom": 0.55, "unenhanced_sommerfeld_coefficient_mJ_per_K2_per_mol_of_atoms": 1.29, "density_g_per_cm3": 8.88, "volume_Å3_per_atom": 20.16, "magnetic_order": "none", "formation_energy_with_spin_orbit_eV_per_atom": -0.953, "band_gap_with_spin_orbit_eV": 0.0, "states_at_fermi_level_with_spin_orbit_per_eV_per_atom": 0.55, "dimensions_of_bonding": 3, "is_polar": false, "nearest_neighbours_Å": {"Rh–Ge": 2.49, "Rh–Sb": 2.6, "La–Ge": 3.26}, "neighbours": {"La": "4 Ge at 3.26 Å, 9 Rh (4 at 3.34, 4 at 3.57 and 1 at 3.60 Å) and 4 Sb at 3.39 Å", "Rh1": "4 Sb at 2.64 Å, 4 Rh at 3.10 Å and 4 La at 3.57 Å", "Rh2": "4 Ge at 2.49 Å, 1 Sb at 2.60 Å and 4 La at 3.34 Å", "Ge": "4 Rh at 2.49 Å, 4 Ge at 3.10 Å and 4 La at 3.26 Å", "Sb": "5 Rh (1 at 2.60 and 4 at 2.64 Å) and 4 La at 3.39 Å"}, "lowest_mixture_of_other_formulas": [{"formula": "LaRh6Ge4", "space_group": "P-6m2", "share_of_atoms": 0.55, "formation_energy_eV_per_atom": -0.785, "structure_is_from": "the Materials Project"}, {"formula": "LaRh2Sb2", "space_group": "P4/nmm", "share_of_atoms": 0.25, "formation_energy_eV_per_atom": -0.944, "structure_is_by_analogy": true}, {"formula": "LaSb", "space_group": "Fm-3m", "share_of_atoms": 0.2, "formation_energy_eV_per_atom": -1.534, "structure_is_from": "the Materials Project"}], "energy_above_that_mixture_meV_per_atom": 19}, "structure": {"origin_choice": 2, "cell": {"a": 4.388, "c": 10.473}, "sites": [["La", "2c", 0.25, 0.25, 0.2691], ["Rh", "2a", 0.75, 0.25, 0], ["Rh", "2c", 0.25, 0.25, 0.6126], ["Ge", "2b", 0.75, 0.25, 0.5], ["Sb", "2c", 0.25, 0.25, 0.8605]], "relaxed_in": "r²SCAN", "before_relaxation": {"source": "a calculated one from the Open Quantum Materials Database", "space_group": "P4/nmm", "origin_choice": 2, "cell": {"a": 4.413, "c": 10.502}, "sites": [["La", "2c", 0.25, 0.25, 0.2671], ["Rh", "2a", 0.75, 0.25, 0], ["Rh", "2c", 0.25, 0.25, 0.6127], ["Ge", "2b", 0.75, 0.25, 0.5], ["Sb", "2c", 0.25, 0.25, 0.8601]]}}, "notes_on_the_results": {"notes": ["The formation energy is relative to double hcp La, fcc Rh, diamond Ge and rhombohedral Sb.", "No lower state came from starting with parallel or opposed spins."]}, "run_times": {"relaxation_and_ground_state": ["The learned potential PET-MAD, first guess at the structure, which DFT may not use (10 atoms): 11 s on 4 vCPUs (Intel Xeon).", "r²SCAN single point, 9 runs (10 atoms): from 9 s (192 k-points, light settings) to 22 s (192 k-points, spin-polarised, light settings) on 4 vCPUs (AMD EPYC), summing to 2.5 min.", "r²SCAN single point, 3 runs (20 atoms, spin-polarised, light settings): from 15 s (100 k-points) to 28 s (96 k-points) on 16 vCPUs (AMD EPYC), summing to 59 s.", "r²SCAN relaxation, 2 runs (10 atoms): 11 s (196 k-points, 6 steps) and 17 s (432 k-points, 5 steps) on 16 vCPUs (AMD EPYC).", "r²SCAN single point with band energies (10 atoms, 256 k-points, bands at 115 k-points): 11 s on 16 vCPUs (AMD EPYC).", "r²SCAN single point with density of states (10 atoms, 147 k-points, 1,176-point k-mesh for the density of states): 8 s on 16 vCPUs (AMD EPYC).", "r²SCAN+SOC single point with density of states (10 atoms, 147 k-points, 1,176-point k-mesh for the density of states): 26 s on 16 vCPUs (AMD EPYC).", "Together these used 46 vCPU-minutes."]}}